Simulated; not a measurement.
{"formula": "MgV5O10", "space_group": "P1", "property": "band gap and magnetic moments under pressure", "method": {"name": "r²SCAN+U (U = 1 eV on V), from cells of slightly less and more volume with the shape and atoms relaxed, at 0 K", "program": "dft", "known_error": "In our tests of r²SCAN on nine mostly stiff crystals without moments, the gap's dE/d ln V was on average 1.0 eV from the measured one and its dE/dP 7 meV per GPa, though a soft crystal's error per GPa can be many times that, and those tests say nothing of a magnet's slopes."}, "notes": ["The remaining notes are on the crystal's structure and ground state.", "In our tests on oxides, the gap in r²SCAN with a U missed measured ones by 0.5 eV on average, and was about as often too wide as too narrow.", "r²SCAN+U can choose the wrong magnetic order, or give one to a crystal that really has none."], "caution": "The crystal's structure or ground state is in some doubt; see the notes after the results.", "values": {"gap_slope_with_pressure_meV_per_GPa": -17.3, "gap_slope_with_log_volume_eV": 2.62, "least_direct_gap_slope_with_log_volume_eV": 2.07, "log_moment_slope_with_log_volume": 0.3, "hydrostatic_bulk_modulus_GPa": 152}, "structure": {"cell": {"a": 5.316, "b": 5.504, "c": 7.335, "alpha": 78.3, "beta": 69.64, "gamma": 61.1}, "sites": [["Mg", "1a", 0, 0, 0], ["V", "1a", 0.0191, 0.5008, 0.2272], ["V", "1a", 0.2386, 0.4867, 0.7953], ["V", "1a", 0.3322, 0.0236, 0.5904], ["V", "1a", 0.6086, 0.5489, 0.0036], ["V", "1a", 0.9193, -0.0117, 0.4194], ["O", "1a", 0.1071, 0.7933, 0.597], ["O", "1a", 0.1398, 0.2174, 0.4094], ["O", "1a", 0.2136, 0.738, 0.1987], ["O", "1a", 0.4001, 0.3196, 0.9875], ["O", "1a", 0.4027, 0.7655, 0.8078], ["O", "1a", 0.5335, 0.2205, 0.5964], ["O", "1a", 0.7129, 0.7998, 0.4122], ["O", "1a", 0.8109, 0.284, 0.2011], ["O", "1a", 0.8707, 0.7199, 0.0015], ["O", "1a", 1.002, 0.3113, 0.8047]], "relaxed_in": "r²SCAN+U (U = 1 eV on V)", "starting_structure": "a calculated one from the Materials Project"}, "ground_state": {"method": "r²SCAN+U", "program": "dft", "energy_above_hull_meV_per_atom": 91, "band_gap_eV": 0.27, "magnetic_order": "ferromagnetic"}, "notes_on_the_results": {"notes": ["With 1% less and more volume (steps of 0.01 in ln V), and the shape and atoms relaxed, in the same magnetic order, the pressure changes by +1.54 and −1.49 GPa, which is a bulk modulus of 152 GPa. Each 1% of volume changes a by 0.47%, b by 0.45% and c by 0.23%, and the angles too.", "The r²SCAN+U gap changes by −25 meV when squeezed and by +28 meV when stretched, so dE/d ln V is 2.62 eV and dE/dP is −17.3 meV per GPa.", "The least direct gap changes by −20 meV when squeezed and by +21 meV when stretched, so its dE/d ln V is 2.07 eV and its dE/dP is −13.7 meV per GPa.", "The integral of the spin density's size, which is 0.50 μB per atom, changes by −0.30% when squeezed and by +0.29% when stretched, so d ln m/d ln V is 0.30. The net moment doesn't change.", "The remaining notes are on the crystal's structure and ground state.", "Another structure of this formula, one from the Materials Project in space group P1 too but with its atoms arranged differently, lies 14 meV per atom below the crystal."]}, "run_times": {"this_property": ["r²SCAN+U relaxation in a fixed cell, 11 runs (16 atoms, 245 k-points, spin-polarised): from 48 s (1 step) to 5.2 min (10 steps) on 16 vCPUs, summing to 40 min.", "r²SCAN+U single point with band energies, 3 runs (16 atoms, 245 k-points, bands at 389 k-points, spin-polarised): 56 to 74 s each on 16 vCPUs (AMD EPYC), summing to 3.4 min.", "Together these used 12 vCPU-hours."]}}